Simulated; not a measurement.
{"formula": "BaAuGa2Sn", "space_group": "I4mm", "property": "Mössbauer parameters", "of": {"nucleus": "119Sn"}, "method": {"name": "r²SCAN", "program": "dft", "known_error": "In our tests its isomer shifts missed 27 measured ones by 0.12 mm/s on average, and its splittings were typically a quarter off, and too large for tin(II)."}, "notes": ["The parameters are for atoms at rest. Velocities are for the γ ray of 23.87 keV. The splitting has the sign of eQVzz, for the excited level's tabulated quadrupole moment Q of −132 mb (Stone, IAEA, INDC(NDS)-0833, 2021).", "The isomer shift is against CaSnO₃ or SnO₂, from the density at the nucleus by a straight line that is fitted to the measured shifts of 27 sites. How well it ranks similar crystals hasn't been tested.", "Spin–orbit coupling is left out, which can move the gradients at and beside Au and Sn. In our tests it moved some heavy elements' by next to nothing, and Bi's in Bi₂Se₃ by over half."], "values": {"sites": {"Sn": {"isomer_shift_mm_per_s": 2.06, "quadrupole_splitting_mm_per_s": 0.12, "Vzz_1e21_V_per_m2": -1.44, "asymmetry": 0, "Vzz_axis": "along c (towards a neighbouring Au)"}}}, "structure": {"cell": {"a": 4.725, "c": 11.073}, "sites": [["Ba", "2a", 0, 0, 0], ["Au", "2a", 0, 0, 0.3634], ["Ga", "4b", 0, 0.5, 0.2599], ["Sn", "2a", 0, 0, 0.616]], "relaxed_in": "r²SCAN", "starting_structure": "a guess, made by putting other elements into another crystal's structure, and relaxing or resizing it with learned potentials"}, "ground_state": {"method": "r²SCAN", "program": "dft", "energy_above_hull_meV_per_atom": 0, "magnetic_order": "none"}, "notes_on_the_results": {"notes": ["By Löwdin's projections, Sn's valence shell holds 1.31 s and 2.73 p electrons, of which the p orbital along the axis of Vzz holds 0.97 electrons, and the two across it 0.88 each on average. These counts move charge from anions to cations, so they compare only between sites with like neighbours, and to about 0.03 electron. In our tests an imbalance of under 0.2 electron followed the gradient poorly. In a few test crystals an s electron was worth about +3.6 mm/s of shift, and a p electron −0.4."]}, "run_times": {"this_property": ["r²SCAN single point with electric field gradients, 2 runs (5 atoms): 24 s (1,600 k-points) and 56 s (3,200 k-points) on 4 vCPUs (AMD EPYC).", "r²SCAN single point (5 atoms, 864 k-points): 26 s on 4 vCPUs (AMD EPYC).", "Together these used 7.1 vCPU-minutes."]}}